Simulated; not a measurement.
{"formula": "Mg6SeS5", "space_group": "C2/m", "property": "dielectric response", "method": {"name": "r²SCAN perturbation theory, at 0 K", "program": "dft", "known_error": "In our tests against measurements, in r²SCAN, electronic permittivities of main-group and closed-shell compounds were typically 4% too high (65 crystals), and static ones under 20 were 4% off (85, mostly measured at room temperature)."}, "notes": ["The indices and the reflectance, at normal incidence, hold well below the gap and above the vibrations, and the polarisability is by Clausius and Mossotti's relation.", "Tensors have x along a and y in the plane of a and b, and a Born tensor is that of the atom at its site's listed position, with a row for each direction of the field. An element's sites are numbered in the structure's order.", "The listed frequencies are harmonic, at Γ and transverse, with each degenerate set given once. Stability away from Γ wasn't calculated.", "The remaining notes are on the crystal's structure and ground state.", "The gap in r²SCAN is typically 20 to 30% too narrow, by our tests."], "caution": "Some of these results are doubtful; see the notes after them.", "values": {"static_permittivity": 15.3, "electronic_permittivity": 5.04, "ionic_permittivity": 10.3, "refractive_index": 2.25, "principal_refractive_indices": [2.246, 2.246, 2.246], "birefringence": 0.0, "reflectance_below_the_gap": 0.147, "electronic_polarisability_Å3_per_formula_unit": 29.8, "static_permittivity_tensor": [[15.3, 0, 0], [0, 15.3, 0], [0, 0, 15.3]], "electronic_permittivity_tensor": [[5.05, 0, 0], [0, 5.04, 0], [0, 0, 5.05]], "born_charges_e": [{"site": "Mg1", "mean": 2.32, "tensor": [[2.35, 0, -0.03], [0, 2.3, 0], [-0.03, 0, 2.33]]}, {"site": "Mg2", "mean": 2.32, "tensor": [[2.31, 0.02, 0.01], [0.03, 2.34, 0.03], [0.01, 0.03, 2.32]]}, {"site": "Se", "mean": -2.17, "tensor": [[-2.17, 0, 0], [0, -2.16, 0], [-0.01, 0, -2.16]]}, {"site": "S1", "mean": -2.34, "tensor": [[-2.34, 0, -0.02], [0, -2.33, 0], [-0.01, 0, -2.37]]}, {"site": "S2", "mean": -2.37, "tensor": [[-2.38, 0, 0], [0, -2.39, 0], [0, 0, -2.34]]}, {"site": "S3", "mean": -2.34, "tensor": [[-2.33, 0, 0.01], [0, -2.33, 0], [0.01, 0, -2.36]]}], "infrared_active_frequencies_cm-1": [134, 144, 146, 169, 174, 176, 204, 204, 214, 228, 230, 233, 257, 264, 265, 276, 277, 301], "permittivity_that_each_adds": [0.29, 0.21, 0.14, 0.07, 0.16, 0.17, 0.05, 0.44, 1.02, 2.89, 1.79, 2.54, 0.06, 0.06, 0.03, 0.1, 0.17, 0.06], "other_optical_frequencies_cm-1": [169, 179, 179, 182, 193, 198, 213, 234, 250, 262, 266, 271, 284, 288, 362], "highest_polar_longitudinal_frequency_cm-1": 393}, "structure": {"cell": {"a": 6.431, "b": 11.138, "c": 6.429, "beta": 109.48}, "sites": [["Mg", "4i", 0.2569, 0, 0.7463], ["Mg", "8j", 0.245, 0.3293, 0.7474], ["Se", "2a", 0, 0, 0], ["S", "2d", 0, 0.5, 0.5], ["S", "4g", 0, 0.3336, 0], ["S", "4h", 0, 0.1667, 0.5]], "relaxed_in": "r²SCAN", "starting_structure": "a calculated one from the Alexandria database"}, "ground_state": {"method": "r²SCAN", "program": "dft", "energy_above_hull_meV_per_atom": 9, "magnetic_order": "none"}, "notes_on_the_results": {"notes": ["The k-mesh may be coarse for the vibrations. It wasn't refined further, since a small error in their forces would change the static permittivity by under 4%.", "Of the 10.3 that the ions add to the mean permittivity, 2.89 comes from the vibration at 228 cm⁻¹ (kinetic energy 52% S and 48% Mg), 2.54 from that at 233 cm⁻¹ (55% Mg and 42% S) and 1.79 from that at 230 cm⁻¹ (63% S and 33% Mg). The lowest vibration that adds 0.1 or more is at 134 cm⁻¹ (58% Se, 29% Mg and 13% S), and adds 0.29. The polar vibrations' mean frequency, weighted by what each adds and taken over inverse squares, is 215 cm⁻¹.", "The lowest optical vibration's kinetic energy is 58% Se, 29% Mg and 13% S, and the highest one's 100% Mg.", "The structure's symmetry forbids piezoelectricity."]}, "run_times": {"this_property": ["r²SCAN DFPT Γ-point phonons, permittivity and Born charges with their ground state (12 atoms, 36 k-points, 360-point k-mesh for the field's response in a reduced basis): 5.9 min on 16 vCPUs (Intel Xeon)."]}}